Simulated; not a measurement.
{"formula": "AgGaSn3", "space_group": "C2/m", "property": "plasma frequency and Fermi velocity", "method": {"name": "r²SCAN", "program": "The DFT code and BoltzTraP2 26.3.1", "known_error": "In our tests on 28 metals, its plasma frequencies missed the measured ones by 13% in the median and were mostly too high, most of all in the magnets Fe and FeSn, at 1.7 and 2.6 times the measured."}, "notes": ["BoltzTraP2 interpolated the bands from 4677 irreducible k-points. The sums over the Fermi surface are at 300 K, without spin–orbit coupling. The plasma frequency is Drude's, unscreened. All electrons are taken to have one mean free path λ, which isn't calculated. Correlations that make electrons heavier are left out.", "The remaining notes are on the crystal's structure and ground state.", "r²SCAN puts grey tin, the reference for Sn, about 0.1 eV per atom too far below white tin, the metal (against the real difference in Mehl et al., arXiv:2010.07168). So a metal's formation energy can be about 0.1 eV too high for each Sn atom, as our fit to measured intermetallics also finds, with a wide scatter. That changes its energy above the hull only where elemental Sn is a competing phase."], "values": {"plasma_frequency_eV": 4.61, "rms_fermi_velocity_1e5_m_per_s": 7.66, "resistivity_times_mean_free_path_1e-16_ohm_m2": 19.1, "lowest_plasma_frequency_eV": 4.13, "highest_plasma_frequency_eV": 5.22, "resistivity_times_mean_free_path_along_best_axis_1e-16_ohm_m2": 15.1, "resistivity_times_mean_free_path_along_worst_axis_1e-16_ohm_m2": 23.2}, "structure": {"cell": {"a": 9.748, "b": 9.54, "c": 6.632, "beta": 123.88}, "sites": [["Ag", "4i", 0.2213, 0, 0.3341], ["Ga", "4i", 0.4636, 0, 0.2592], ["Sn", "4i", 0.1201, 0, 0.8279], ["Sn", "8j", 0.1723, 0.2992, 0.2284]], "relaxed_in": "r²SCAN", "starting_structure": "a calculated one from the Alexandria database"}, "ground_state": {"method": "r²SCAN", "program": "dft", "energy_above_hull_meV_per_atom": 179, "magnetic_order": "none"}, "notes_on_the_results": {"notes": ["The plasma frequency is 5.22 eV at 10° from the normal to the ab plane, 4.42 at 10° from a and 4.13 along b, with a root mean square of 4.61. On their own k-mesh, these sums have 0.35 states per eV and atom at the Fermi level.", "The resistivity times λ is 15.1 × 10⁻¹⁶ Ω m² at 10° from the normal to the ab plane, 20.9 at 10° from a and 23.2 along b, with a harmonic mean of 19.1."]}, "run_times": {"this_property": ["r²SCAN single point with band energies, 11 runs (10 atoms, 160 k-points): from 11 s (bands at 88 k-points) to 1.9 min (bands at 1,692 k-points) on 16 vCPUs, summing to 7.8 min.", "BoltzTraP2, band interpolation and Boltzmann transport, 4 runs (10 atoms): from 7 s (5 bands, 88 irreducible k-points) to 20 s (6 bands, 1,692 irreducible k-points) on 4 vCPUs (AMD EPYC), summing to 44 s.", "BoltzTraP2, band interpolation and Boltzmann transport (10 atoms, 6 bands, 4,677 irreducible k-points): 42 s on 32 vCPUs (AMD EPYC).", "Together these used 2.5 vCPU-hours."]}}